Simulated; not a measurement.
{"formula": "K3Y2ScS6", "space_group": "C2/m", "property": "Bader charges", "method": {"name": "r²SCAN+rVV10, with Bader's analysis of the density", "program": "our DFT code", "known_error": "In our tests on over 100 crystals, our DFT code's and VASP's mean charges of an element differed by 0.01 e in the median, and by about 0.3 e at most, in perchlorates, where our DFT code's match a calculation with all the electrons."}, "notes": ["A Bader charge is not an oxidation state: in a salt it's usually smaller, and in an alloy it also counts how the atoms share the space.", "Our own script averages the atoms' charges, and gives any maximum of the density on a bond between two like atoms of a non-metal or metalloid to those atoms.", "The remaining notes are on the crystal's structure and ground state.", "The gap in r²SCAN+rVV10 is typically 20 to 30% too narrow, by our tests."], "structure": {"cell": {"a": 6.85, "b": 11.867, "c": 7.606, "beta": 107.5}, "sites": [["K", "2a", 0, 0, 0], ["K", "4g", 0, 0.3313, 0], ["Y", "4h", 0, 0.1664, 0.5], ["Sc", "2d", 0, 0.5, 0.5], ["S", "4i", 0.2461, 0, 0.7012], ["S", "8j", 0.2275, 0.3394, 0.7007]], "relaxed_in": "r²SCAN+rVV10", "starting_structure": "a calculated one from the Alexandria database"}, "values": {"mean_charges_e": {"K": 0.8, "Y": 2.03, "Sc": 1.91, "S": -1.39}, "mean_basin_volumes_Å3": {"K": 20.4, "Y": 14.4, "Sc": 10.5, "S": 32.4}}, "ground_state": {"method": "r²SCAN+rVV10", "program": "our DFT code", "energy_above_hull_meV_per_atom": 8, "magnetic_order": "none"}, "run_times": {"this_property": ["Our DFT code, r²SCAN+rVV10 single point with Bader charges (12 atoms, 180 k-points): 15 s on 16 vCPUs (Intel Xeon)."]}}